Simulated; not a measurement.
{"formula": "LiSr2TcH6", "space_group": "P-3m1", "property": "refractive index and optical absorption", "method": {"name": "r²SCAN by independent particles, moved to HSE06's gap, without excitons, local fields, phonons or spin–orbit coupling", "program": "dft", "known_error": "In our tests on 54 crystals with direct gaps over 1.2 eV, it missed the refractive index measured below the gap by 3% on average, while Abbe numbers were about a quarter too high, and absorption near the edge was often only half the measured."}, "notes": ["The onsets share the error of HSE06's gap. In our tests on 150 semiconductors to which it gave 1 to 4 eV, HSE06 missed the measured gap by 0.3 eV on average, and was up to about 1 eV too narrow in ionic ones.", "The remaining notes are on the crystal's structure and ground state.", "The gap in r²SCAN is typically 20 to 30% too narrow, by our tests."], "caution": "The crystal's structure or ground state is in some doubt; see the notes after the results.", "values": {"refractive_index_at_long_wavelengths": 2.17, "electronic_permittivity": 4.73, "refractive_index_at_589_nm": 2.29, "refractive_index_at_589_nm_by_polarisation": {"across c": 2.32, "along c": 2.23}, "birefringence_at_long_wavelengths": 0.08, "birefringence_at_589_nm": 0.098, "abbe_number": 12, "onset_of_direct_absorption_at_1_per_μm_eV": 3.06, "onset_above_band_gap_eV": 0.28, "onset_of_direct_absorption_at_10_per_μm_eV": 3.26, "direct_absorption_at_589_nm_per_μm": 0, "efficiency_of_an_ideal_solar_cell_0.5_μm_thick_by_direct_absorption_percent": 3.7}, "structure": {"cell": {"a": 5.345, "c": 4.859}, "sites": [["Li", "1a", 0, 0, 0], ["Sr", "2d", "1/3", "2/3", 0.2805], ["Tc", "1b", 0, 0, 0.5], ["H", "6i", 0.1575, 0.8425, 0.7201]], "relaxed_in": "r²SCAN", "starting_structure": "a calculated one from the Alexandria database"}, "ground_state": {"method": "r²SCAN", "program": "dft", "energy_above_hull_meV_per_atom": 36, "magnetic_order": "none"}, "notes_on_the_results": {"notes": ["Every transition is moved up by 0.84 eV, which makes the least direct gap 2.91 eV, as in HSE06. The band gap in HSE06 is 2.78 eV, and without phonons nothing is absorbed between the two.", "The transition across r²SCAN's least direct gap, at M, is forbidden or nearly so: its Kane energy 2|p|²/m is under 0.01 eV. The first transition at that point whose mean Kane energy is 1 eV or more lies 2.59 eV higher.", "Some polarisation reaches 1 per μm at 3.05 eV, and at 3.16 eV all of them do, a spread of 0.11 eV. By axis, it is first reached at 3.05 eV across c and 3.16 eV along c.", "Up to 10 eV, the mean ε₂, smoothed by 0.1 eV, has peaks of 4.9 at 4.9 eV, 7.0 at 6.8 eV and 5.7 at 9.0 eV.", "Sunlight (AM1.5G) offers 3.3 mA/cm² above the band gap of 2.78 eV, of which a film 500 nm thick on a mirror, with no reflection at its front, absorbs 1.6 by direct transitions. With only the radiative loss of a perfect absorber with that gap, a film's efficiency would be 3.7%.", "The remaining notes are on the crystal's structure and ground state.", "The crystal lies 36 meV per atom above another structure of this formula, one from our own calculations in space group Fm-3m."]}, "run_times": {"this_property": ["HSE06 single point with band energies (10 atoms, 5×5×5 k-mesh, bands at 8 k-points): 16 s on 16 vCPUs (Intel Xeon).", "r²SCAN single point with independent-particle optics (10 atoms, 162 k-points, 65 bands, k·p interpolation between the k-points): 21 s on 4 vCPUs (Intel Xeon).", "r²SCAN single point with independent-particle optics (10 atoms, 162 k-points, 1 k-point for the optics, 30 empty bands): 8 s on 4 vCPUs (Intel Xeon).", "Together these used 6.2 vCPU-minutes."]}}